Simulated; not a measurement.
{"property": "formation energy and charge levels of a defect in a 2D semiconductor or insulator", "host": "monolayer TiS₃ (ZrSe₃ type)", "formula": "TiS3", "defect": "an adatom of Ni", "symbol": "Ni_ad", "series": ["Adatoms on monolayer TiS₃, with what is put in changing", "Monolayers with Ni as an adatom, with the host changing"], "method": "Plane-wave PAW DFT in our DFT code, on a free-standing monolayer that repeats only in its plane, with no symmetry and no vibrations. r²SCAN+rVV10 made 127 rough relaxations in a cell of 64 sites at one k-point, from different sites, remade bonds, random moves and net spins, and from the lowest neutral shapes among 120 relaxations in a learned potential. The search had no starts from the learned potential PET-MAD. In 3,051 other cases its starts gave a neutral form over 0.1 eV (4% of a typical gap) below the other first starts' in 1.0%, and such a form of another defect in 2.4%. That test covered only neutral states. r²SCAN+rVV10 relaxed the lowest few at each charge in the main cell of 192 sites at Γ, and HSE06, which has no dispersion here, relaxed the lowest few of those, and each charge's shape at the next. r²SCAN+rVV10 also tried HSE06's lowest. rev-vdW-DF2 relaxed only r²SCAN+rVV10's lowest, or failing that HSE06's. Each of these three functionals has its own lattice, which is held. Forces were brought under 0.025 eV/Å. The charges from −2 to +2 were tried. The screened hybrid is a single point on HSE06's structure. It is r²SCAN with a share of exact exchange that follows the sheet's calculated screening, from 8% at short range to 100% at long range. Spin–orbit coupling is only in the values that name it, which are single points with any moment along the normal. Each listed charge's lowest state in the main cell was tested by our DFT code's search for lower electronic states. A charged cell is corrected to a lone defect by our own form of the dielectric-slab correction (after Komsa and others, Phys. Rev. X 4, 031044), with r²SCAN+rVV10's static polarisabilities and the far atoms' potentials.", "lab_check_and_known_error": "This kind missed its lab check for levels, sites and ionisation energies, and passed it for the type of doping. The levels were measured by tunnelling in Mo and W dichalcogenides on substrates, while these sheets are free, and are themselves uncertain by 0.1 to 0.35 eV. With spin–orbit shifts added, HSE06's one-electron levels missed 21 measured depths by 0.30 eV on average (14% of the gap, against a mark of 10%), mostly by being shallower, and ordered 87% of clearly different pairs rightly. Its charge transition levels missed 12 by 0.29 eV (15%), the screened hybrid's by 0.27 (14%), and both ordered only 55% rightly. HSE06 had the measured type of doping in 24 of 26 cases, and the site, shape or spin in 10 of 14, some of them measured on thicker crystals, and two hosts' ionisation energies missed by 3% on average. Before doubtful measurements were set aside those were 25 of 29, 10 of 15 and, for three hosts, 6%. No formation energy was checked against a measurement. In r²SCAN+rVV10, and mostly in Mo and W dichalcogenides, a cell about twice as large moved formation energies and levels by 0.02 eV on average (under 1% of the mean energy or gap), though a shallow carrier's can move by 0.2. In that functional VASP repeated 49 formation energies to 0.02 eV on average (0.7% of their mean size), and 99 levels to under 0.01 eV (0.3% of the gap). In 59 cases from across this kind, a search with three times the starts found an HSE06 state that was over 0.1 eV lower (4% of a typical gap) at 10 of 195 charges, by up to 0.85 eV, though at none in a Mo or W dichalcogenide.", "definitions": "A defect counts as named while its guests stay near their sites and no other atom leaves its own by most of a bond. Other defects of the same atoms, such as swaps, weren't searched in full. Charge transition levels are thermodynamic, between the lowest shapes and spins found at each charge, and include the weakly screened energy of charging a sheet in vacuum. Of the band gaps, only the screened hybrid's and G₀W₀'s have that energy too, so a level just beyond another method's edge (a negative depth) can be inside a free sheet's gap. The screened hybrid's depths can be a few tenths of an eV too large, as its gap is mostly wider than G₀W₀'s and lacks spin–orbit coupling. A substrate or a dielectric would narrow the gap, and make donors and acceptors shallower. A carrier spreads over the cell if its mean weight on the outer half of the atoms is over 60% of that on all. A charge that is only such a carrier isn't counted, and a method that doesn't hold a charge has no value for its levels. A defect that is positive at mid-gap acts as a donor, and one that is negative as an acceptor, while a neutral one may still be a deep trap. There two charges are given where a level lies within 0.1 eV, and a neutral defect's spread carrier counts as given up. The screening length is 2π times the in-plane polarisability. One-electron levels are Kohn–Sham eigenvalues above that method's valence band, aligned by the far atoms with no charge correction. They're among the ten bands on either side of the last filled one, less those that spread over the cell. Without spin or spin–orbit coupling each holds two electrons. HSE06's solid reservoirs have r²SCAN+rVV10's cells, which are scaled to its own minimum unless they hold layers, chains or molecules. In a limit that is rich in one of the host's elements, the monolayer sets the other's, and no further compound is considered. A method in which the monolayer is unstable against its elements has no such limits. Heights count from the bent sheet, and nearest atoms are in Å from the defect's middle, with z along the normal. Moments are Hirshfeld's. A small v is a vacancy.", "notes": ["The functionals differ over magnetic metals, and HSE06 suits them least, so formation energies from metallic Ni are less sure, though the levels don't rest on that. In HSE06, r²SCAN+rVV10 and rev-vdW-DF2 that metal has 0.9, 0.7 and 0.6 μB, and a cohesion of 3.4, 4.8 and 4.9 eV an atom.", "In HSE06 and r²SCAN+rVV10 neutral Ni_ad is metastable, since the same atoms are lower as another defect, which is described at the end. No barrier between them was calculated, and no other neutral value is of that form.", "Ni_ad(+2) fits the model of its charge poorly, so its correction is less sure.", "Ni_ad(+1) is counted, in r²SCAN+rVV10 and the runs that start from it, with another shape. There: One Ni lies 0.45 Å beyond the sheet's outer plane of atoms, in line with a site of Ti along the normal, with 4 S at 2.17 (×2) and 2.22 (×2) Å and 1 Ti at 2.36 Å. Of the host's atoms, these have drawn apart: S–Ti from 2.49 to 3.53 Å (×2).", "Ni_ad(-1) has opposed moments in HSE06, which favours them, so it may be a broken-symmetry stand-in for the true spin state. Its largest moment is 0.5 μB there, and 0.1 in r²SCAN+rVV10.", "In HSE06 the level to the charge -2 lies well inside the conduction band, and isn't listed.", "In the screened hybrid the charge +2 is stable over less than 0.15 eV, which is within the method's error.", "In the screened hybrid the charge -1 is stable over less than 0.15 eV, which is within the method's error."], "host_values": {"lattice_constants_Å": {"HSE06": [3.395, 5.007], "r²SCAN+rVV10": [3.401, 5.007], "rev-vdW-DF2": [3.396, 4.993]}, "bonds_in_HSE06_Å": {"S–S": [2.03], "Ti–S": [2.44, 2.47, 2.66]}, "band_gap_eV": {"HSE06": 1.09, "screened hybrid": 1.51, "r²SCAN+rVV10": 0.52, "rev-vdW-DF2": 0.3, "r²SCAN+rVV10 with spin–orbit coupling": 0.52, "G₀W₀ from r²SCAN, on HSE06's structure": 1.37}, "valence_band_from_the_vacuum_eV": {"HSE06": -5.76, "screened hybrid": -6.03, "r²SCAN+rVV10": -5.59, "rev-vdW-DF2": -5.58, "r²SCAN+rVV10 with spin–orbit coupling": -5.59}, "static_screening_length_in_r²SCAN+rVV10_Å": 69.6, "formation_energy_eV_per_formula_unit": {"HSE06": -4.48, "r²SCAN+rVV10": -4.47, "rev-vdW-DF2": -4.16}}, "formation_energy_when_neutral_eV": {"caution": "Some of these results are doubtful; see the notes after them.", "from fcc Ni": {"HSE06": 1.42, "r²SCAN+rVV10": 1.52, "rev-vdW-DF2": 1.28}, "notes_on_the_results": {"caution": ["At the charge 0 the same atoms were 0.9 eV lower as another defect, in HSE06, which isn't counted."]}}, "energy_released_as_the_free_neutral_atom_joins_the_sheet_eV": {"HSE06": 1.95, "r²SCAN+rVV10": 3.32, "rev-vdW-DF2": 3.59}, "charge_with_the_Fermi_level_at_mid_gap": {"HSE06": "0", "screened hybrid": "0", "r²SCAN+rVV10": "0", "rev-vdW-DF2": "0"}, "charges_stable_within_the_gap": {"HSE06": [1, 0], "screened hybrid": [2, 1, 0, -1]}, "charge_transition_levels": [{"transition": "(+2/+1)", "caution": "Some of these results are doubtful; see the notes after them.", "from_the_vacuum_eV": {"HSE06": -6.13, "screened hybrid": -5.99, "r²SCAN+rVV10": -6.1, "rev-vdW-DF2": -6.19, "r²SCAN+rVV10 with spin–orbit coupling": -6.1}, "above_the_valence_band_eV": {"HSE06": -0.36, "screened hybrid": 0.04, "r²SCAN+rVV10": -0.51, "rev-vdW-DF2": -0.61, "r²SCAN+rVV10 with spin–orbit coupling": -0.52}, "below_the_conduction_band_eV": {"HSE06": 1.45, "screened hybrid": 1.47, "r²SCAN+rVV10": 1.03, "rev-vdW-DF2": 0.91, "r²SCAN+rVV10 with spin–orbit coupling": 1.03}, "notes_on_the_results": {"caution": ["At the charge +1, r²SCAN+rVV10 has another shape or spin than HSE06, and rev-vdW-DF2 starts from that. At the charge +2 the same atoms were 0.9 eV lower as another defect, in r²SCAN+rVV10's rough search, which isn't counted. At the charge +1 the same atoms were 1.1 eV lower as another defect, in r²SCAN+rVV10's rough search, which isn't counted."]}}, {"transition": "(+1/0)", "caution": "Some of these results are doubtful; see the notes after them.", "from_the_vacuum_eV": {"HSE06": -5.33, "screened hybrid": -5.62, "r²SCAN+rVV10": -5.64, "rev-vdW-DF2": -5.86, "r²SCAN+rVV10 with spin–orbit coupling": -5.64}, "above_the_valence_band_eV": {"HSE06": 0.43, "screened hybrid": 0.41, "r²SCAN+rVV10": -0.05, "rev-vdW-DF2": -0.28, "r²SCAN+rVV10 with spin–orbit coupling": -0.05}, "below_the_conduction_band_eV": {"HSE06": 0.66, "screened hybrid": 1.1, "r²SCAN+rVV10": 0.57, "rev-vdW-DF2": 0.58, "r²SCAN+rVV10 with spin–orbit coupling": 0.57}, "notes_on_the_results": {"caution": ["At the charge +1, r²SCAN+rVV10 has another shape or spin than HSE06, and rev-vdW-DF2 starts from that. At the charge +1 the same atoms were 1.1 eV lower as another defect, in r²SCAN+rVV10's rough search, which isn't counted. At the charge 0 the same atoms were 0.9 eV lower as another defect, in HSE06, which isn't counted."]}}, {"transition": "(0/-1)", "caution": "Some of these results are doubtful; see the notes after them.", "from_the_vacuum_eV": {"HSE06": -4.45, "screened hybrid": -4.54, "r²SCAN+rVV10": -4.66, "r²SCAN+rVV10 with spin–orbit coupling": -4.66}, "above_the_valence_band_eV": {"HSE06": 1.32, "screened hybrid": 1.49, "r²SCAN+rVV10": 0.93, "r²SCAN+rVV10 with spin–orbit coupling": 0.93}, "below_the_conduction_band_eV": {"HSE06": -0.23, "screened hybrid": 0.01, "r²SCAN+rVV10": -0.41, "r²SCAN+rVV10 with spin–orbit coupling": -0.41}, "notes_on_the_results": {"caution": ["The defect overlaps its images, so this value depends on the cell's size. In r²SCAN+rVV10 it moves by +0.17 eV from Γ to the zone's boundary. At the charge -1 the carrier is lower when spread over the cell in HSE06 and r²SCAN+rVV10, where a higher state that holds it is counted. At the charge 0 the same atoms were 0.9 eV lower as another defect, in HSE06, which isn't counted. At the charge -1 the same atoms were 0.8 eV lower as another defect, in r²SCAN+rVV10's rough search, which isn't counted."]}}], "agreement_of_the_methods": "HSE06, r²SCAN+rVV10 and rev-vdW-DF2 agree on the sign of the formation energy from the elements, and span 0.24 eV, or 16% of the largest. HSE06, screened hybrid, r²SCAN+rVV10 and rev-vdW-DF2 agree on its charge at mid-gap. From the vacuum, the 4 functionals' (+2/+1) levels span 0.20 eV, or 18% of HSE06's gap. From the vacuum, the 4 functionals' (+1/0) levels span 0.53 eV, or 49% of HSE06's gap. From the vacuum, the 3 functionals' (0/-1) levels span 0.21 eV, or 19% of HSE06's gap.", "states": [{"charge": 2, "method": "HSE06", "net_spin_μB": 0, "structure": "One Ni lies 0.58 Å beyond the sheet's outer plane of atoms, in a hollow, with 4 S at 2.13 (×2) and 2.17 (×2) Å and 1 Ti at 2.52 Å. Of the host's atoms, these have drawn apart: S–Ti from 2.47 to 3.18 Å, S–Ti from 2.47 to 3.20 Å, S–Ti from 2.47 to 3.77 Å and S–Ti from 2.47 to 3.78 Å.", "Bader_charges_e": ["Ni +0.45"], "one_electron_levels_in_the_gap_eV": {"HSE06": [], "r²SCAN+rVV10 with spin–orbit coupling": ["0.47 (×2): empty"]}, "charge_correction_eV": 2.82, "nearest_atoms": ["Ni 0.00 0.00 3.38", "S -1.86 1.02 3.50", "S -1.87 -1.02 3.50", "S 1.85 1.03 2.92", "S 1.86 -1.02 2.92", "Ti 0.76 0.01 0.98", "Ti -3.03 0.00 1.46"]}, {"charge": 1, "method": "HSE06", "net_spin_μB": 1, "structure": "One Ni lies 1.08 Å beyond the sheet's outer plane of atoms, in line with a site of Ti along the normal, with 4 S at 2.27 Å and 1 Ti at 2.59 Å.", "largest_moments_μB": ["Ni 0.77", "Ti 0.11", "Ti 0.11"], "Bader_charges_e": ["Ni +0.59"], "one_electron_levels_in_the_gap_eV": {"HSE06": [], "r²SCAN+rVV10 with spin–orbit coupling": ["0.08: filled"]}, "charge_correction_eV": 0.76, "nearest_atoms": ["Ni 0.00 0.00 3.90", "S -1.74 -1.04 2.87", "S 1.74 -1.04 2.87", "S -1.74 1.05 2.88", "S 1.74 1.05 2.88", "Ti 0.00 0.00 1.31"], "next_states_found": [{"higher_by_eV": {"HSE06": 0.07}, "net_spin_μB": 1, "structure": "One Ni lies 0.53 Å beyond the sheet's outer plane of atoms, in line with a site of Ti along the normal, with 4 S at 2.19 (×2) and 2.26 (×2) Å and 1 Ti at 2.43 Å. Of the host's atoms, these have drawn apart: S–Ti from 2.47 to 3.55 Å (×2)."}, {"higher_by_eV": {"HSE06": 0.21}, "net_spin_μB": 1, "structure": "One Ni lies 0.55 Å beyond the sheet's outer plane of atoms, in a hollow, with 4 S at 2.13 (×2) and 2.18 (×2) Å and 1 Ti at 2.52 Å. Of the host's atoms, these have drawn apart: S–Ti from 2.47 to 2.95 Å (×2) and S–Ti from 2.47 to 3.79 Å (×2)."}]}, {"charge": 0, "method": "HSE06", "net_spin_μB": 0, "structure": "One Ni lies 0.88 Å beyond the sheet's outer plane of atoms, in line with a site of Ti along the normal, with 4 S at 2.12 (×2) and 2.33 (×2) Å and 1 Ti at 2.46 Å.", "Bader_charges_e": ["Ni +0.45"], "one_electron_levels_in_the_gap_eV": {"HSE06": [], "r²SCAN+rVV10 with spin–orbit coupling": []}, "nearest_atoms": ["Ni 0.00 0.00 3.67", "S 1.47 1.20 2.72", "S 1.47 -1.20 2.72", "S -1.92 -1.04 2.85", "S -1.92 1.04 2.85", "Ti -0.21 0.00 1.22"], "next_states_found": [{"higher_by_eV": {"HSE06": 0.06}, "net_spin_μB": 0, "structure": "One Ni lies 0.50 Å beyond the sheet's outer plane of atoms, in line with a site of Ti along the normal, with 4 S at 2.16 (×2) and 2.23 (×2) Å and 1 Ti at 2.39 Å. Of the host's atoms, these have drawn apart: S–S from 2.03 to 2.56 Å and S–Ti from 2.47 to 3.43 Å (×2)."}, {"higher_by_eV": {"HSE06": 0.14}, "net_spin_μB": 2, "structure": "One Ni lies 0.52 Å beyond the sheet's outer plane of atoms, in a hollow, with 4 S at 2.19 (×2) and 2.27 (×2) Å and 1 Ti at 2.45 Å. Of the host's atoms, these have drawn apart: S–Ti from 2.47 to 3.64 Å and S–Ti from 2.47 to 3.65 Å."}]}, {"charge": -1, "method": "HSE06", "net_spin_μB": 1, "structure": "One Ni lies 0.83 Å beyond the sheet's outer plane of atoms, in line with a site of Ti along the normal, with 4 S at 2.23 Å and 1 Ti at 2.41 Å.", "largest_moments_μB": ["Ni -0.46", "S 0.20", "S 0.20", "S 0.20", "S 0.20", "S 0.06", "S 0.06"], "Bader_charges_e": ["Ni +0.46"], "one_electron_levels_in_the_gap_eV": {"HSE06": ["0.51: up, filled, 82% on S, 12% on Ti, 6% on Ni"], "r²SCAN+rVV10 with spin–orbit coupling": ["0.46: filled"]}, "charge_correction_eV": 0.67, "nearest_atoms": ["Ni 0.00 0.00 3.61", "S 1.67 -1.20 2.74", "S 1.67 1.20 2.74", "S -1.67 1.20 2.74", "S -1.67 -1.20 2.74", "Ti 0.00 0.00 1.20"]}], "lowest_neutral_shapes_of_the_search": [{"method": "r²SCAN+rVV10, roughly, in the small cell", "above_the_lowest_eV": 0.0, "net_spin_μB": 0, "structure": "One Ni lies 0.87 Å beyond the sheet's outer plane of atoms, in line with a site of Ti along the normal, with 4 S at 2.19 (×3) and 2.21 Å and 1 Ti at 2.46 Å."}, {"method": "r²SCAN+rVV10, roughly, in the small cell", "above_the_lowest_eV": 0.05, "net_spin_μB": 0, "structure": "One S lies 0.62 Å outwards and 0.99 Å sideways from a site of S, with 1 Ni at 2.04 Å, 1 Ti at 2.41 Å and 1 S at 2.50 Å. From it, that site's other neighbours are 1 Ti at 3.82 Å. One Ni lies 0.41 Å outwards and 1.06 Å sideways from a site of S, with 3 S at 2.04, 2.14 and 2.18 Å and 1 Ti at 2.48 Å."}, {"method": "r²SCAN+rVV10, roughly, in the small cell", "above_the_lowest_eV": 0.15, "net_spin_μB": 0, "structure": "One Ni lies 0.54 Å beyond the sheet's outer plane of atoms, in line with a site of Ti along the normal, with 4 S at 2.15 (×2), 2.22 and 2.25 Å and 1 Ti at 2.34 Å. Of the host's atoms, these have drawn apart: S–S from 2.04 to 2.53 Å, S–Ti from 2.49 to 3.21 Å and S–Ti from 2.49 to 3.28 Å."}, {"method": "r²SCAN+rVV10, roughly, in the small cell", "above_the_lowest_eV": 0.45, "net_spin_μB": 0, "structure": "One Ni lies 1.23 Å beyond the sheet's outer plane of atoms, in line with a site of Ti on the sheet's far side along the normal, with 2 S at 1.98 Å."}], "the_same_neutral_atoms_as_another_defect": {"lower_by_eV": {"HSE06": 0.95, "r²SCAN+rVV10": 0.92}, "method": "HSE06", "net_spin_μB": 0, "structure": "One Ni lies 0.86 Å from the sheet's middle plane, in a hollow, with 4 S at 2.17 (×3) and 2.19 Å and 3 Ti at 2.60 Å. Of the host's atoms, these have drawn apart: S–Ti from 2.66 to 3.29 Å, S–Ti from 2.66 to 3.30 Å and S–Ti from 2.66 to 3.32 Å."}, "run_times": ["r²SCAN+rVV10 single point in our DFT code (64 atoms): 19 s on 4 vCPUs (AMD EPYC).", "r²SCAN+rVV10 rough relaxations of the search, up to eight in turn, in our DFT code, 25 runs (65 atoms): 96 to 5,359 s each on 4 vCPUs (AMD EPYC 9755).", "relaxations with a learned potential, and not DFT (65 atoms): 6 s on one shared H100.", "r²SCAN+rVV10 single point in our DFT code, 6 runs (192 to 193 atoms): 58 to 256 s each on 16 vCPUs (AMD EPYC, AMD EPYC 9755).", "r²SCAN+rVV10 relaxation in our DFT code, 20 runs (193 atoms): 161 to 944 s each on 16 vCPUs (AMD EPYC 9755).", "HSE06 single point in our DFT code (192 atoms): 14 s on one H200.", "HSE06 relaxation in our DFT code, 21 runs (193 atoms): 14 to 66 s each on one H100.", "r²SCAN+rVV10 search for a lower electronic state in our DFT code, 7 runs (193 atoms): 1,204 to 2,223 s each on 16 vCPUs (AMD EPYC 9755).", "HSE06 search for a lower electronic state in our DFT code, 8 runs (193 atoms): 66 to 174 s each on one H100.", "screened hybrid single point in our DFT code (192 atoms): 42 s on one H200.", "screened hybrid single point with a search for a lower electronic state in our DFT code, 5 runs (193 atoms): 65 to 169 s each on one H100.", "rev-vdW-DF2 single point in our DFT code (192 atoms): 39 s on 16 vCPUs (AMD EPYC).", "rev-vdW-DF2 relaxation with a search for a lower electronic state in our DFT code, 5 runs (193 atoms): 185 to 1,401 s each on 16 vCPUs (AMD EPYC 9755).", "r²SCAN+rVV10 spin–orbit single point in our DFT code (192 atoms): 20 s on one H200.", "r²SCAN+rVV10 spin–orbit single point with a search for a lower electronic state in our DFT code, 4 runs (193 atoms): 28 to 66 s each on one H100."]}